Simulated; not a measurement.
{"formula": "C4H4N2O3", "space_group": "P2_1/c", "property": "Bader charges", "method": {"name": "r²SCAN+rVV10, with Bader's analysis of the density", "program": "our DFT code", "known_error": "In our tests on over 100 crystals, our DFT code's and VASP's mean charges of an element differed by 0.01 e in the median, and by about 0.3 e at most, in perchlorates, where our DFT code's match a calculation with all the electrons."}, "notes": ["Sites are numbered by element in the order of the structure's list, and are given only where an element's atoms differ by 0.05 e or more.", "A Bader charge is not an oxidation state: in a salt it's usually smaller, and in an alloy it also counts how the atoms share the space.", "Our own script averages the atoms' charges, and gives any maximum of the density on a bond between two like atoms of a non-metal or metalloid to those atoms.", "The remaining notes are on the crystal's structure and ground state.", "In a crystal of molecules, the gap in r²SCAN+rVV10 was typically 35 to 45% narrower than by G₀W₀ in our tests."], "caution": "The crystal's structure or ground state is in some doubt; see the notes after the results.", "structure": {"cell": {"a": 6.711, "b": 13.722, "c": 6.129, "beta": 116.04}, "sites": [["C", "4e", 0.0248, 0.0744, 0.3004], ["C", "4e", 0.1444, 0.6594, 0.9729], ["C", "4e", 0.3684, 0.6455, 0.1819], ["C", "4e", 0.3704, 0.6106, 0.4139], ["H", "4e", 0.1858, 0.1235, 0.6497], ["H", "4e", 0.1811, 0.5387, 0.5516], ["H", "4e", 0.4566, 0.5907, 0.1264], ["H", "4e", 0.4636, 0.7128, 0.2143], ["O", "4e", 0.1169, 0.701, 0.7868], ["O", "4e", 0.1906, 0.0384, 0.2961], ["O", "4e", 0.465, 0.1125, 0.891], ["N", "4e", 0.033, 0.1184, 0.5044], ["N", "4e", 0.1774, 0.5713, 0.3985]], "relaxed_in": "r²SCAN+rVV10", "starting_structure": "a measured one from the Crystallography Open Database"}, "values": {"mean_charges_e": {"C": 1.26, "H": 0.33, "O": -1.24, "N": -1.34}, "charges_of_unlike_sites_e": {"C1": 2.01, "C2": 1.55, "C3": -0.04, "C4": 1.53, "H1": 0.53, "H2": 0.53, "H3": 0.15, "H4": 0.12}, "mean_basin_volumes_Å3": {"C": 5.6, "H": 4.2, "O": 18.3, "N": 13.1}}, "ground_state": {"method": "r²SCAN+rVV10", "program": "our DFT code", "energy_above_hull_meV_per_atom": 104, "magnetic_order": "none"}, "notes_on_the_results": {"notes": ["The basins leave out 5% of the cell, where the density is under 0.001 electrons per bohr³.", "The remaining notes are on the crystal's structure and ground state.", "Only estimates put some other structures of this formula higher, so one may still be lower. They rest partly on a stored DFT result in our DFT code's r²SCAN, shifted by a fit to the scale of our DFT code's r²SCAN+rVV10, and partly on a structure that a learned potential relaxed, and DFT didn't."]}, "run_times": {"this_property": ["Our DFT code, r²SCAN+rVV10 single point with Bader charges (52 atoms, 84 k-points): 51 s on 16 vCPUs (Intel Xeon)."]}}